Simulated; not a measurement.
{"formula": "Y2Pt2Al", "space_group": "C2/c", "property": "Bader charges", "method": {"name": "r²SCAN, with Bader's analysis of the density", "program": "our DFT code", "known_error": "In our tests on over 100 crystals, our DFT code's and VASP's mean charges of an element differed by 0.01 e in the median, and by about 0.3 e at most, in perchlorates, where our DFT code's match a calculation with all the electrons."}, "notes": ["A Bader charge is not an oxidation state: in a salt it's usually smaller, and in an alloy it also counts how the atoms share the space.", "Our own script averages the atoms' charges, and gives any maximum of the density on a bond between two like atoms of a non-metal or metalloid to those atoms.", "Electrons between the atoms, as in an electride, count as an atom's unless the density has a maximum there.", "The values leave out spin–orbit coupling."], "structure": {"cell": {"a": 9.785, "b": 5.553, "c": 7.873, "beta": 103.82}, "sites": [["Y", "8f", 0.1505, 0.1425, 0.1507], ["Pt", "8f", 0.1298, 0.3661, 0.5021], ["Al", "4e", 0, 0.6427, 0.25]], "relaxed_in": "r²SCAN", "starting_structure": "a calculated one from the Alexandria database"}, "values": {"mean_charges_e": {"Y": 1.7, "Pt": -2.25, "Al": 1.1}, "mean_basin_volumes_Å3": {"Y": 15.7, "Pt": 29.5, "Al": 13.4}}, "ground_state": {"method": "r²SCAN", "program": "our DFT code", "energy_above_hull_meV_per_atom": 55, "magnetic_order": "none"}, "run_times": {"this_property": ["Our DFT code, r²SCAN single point with Bader charges (10 atoms, 450 k-points): 16 s on 16 vCPUs (AMD EPYC)."]}}